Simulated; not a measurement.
{"formula": "Ta4Nb5W", "space_group": "P4/mmm", "property": "Bader charges", "method": {"name": "r²SCAN, with Bader's analysis of the density", "program": "our DFT code", "known_error": "In our tests on over 100 crystals, our DFT code's and VASP's mean charges of an element differed by 0.01 e in the median, and by about 0.3 e at most, in perchlorates, where our DFT code's match a calculation with all the electrons."}, "notes": ["Sites are numbered by element in the order of the structure's list, and are given only where an element's atoms differ by 0.05 e or more.", "A Bader charge is not an oxidation state: in a salt it's usually smaller, and in an alloy it also counts how the atoms share the space.", "Our own script averages the atoms' charges, and gives any maximum of the density on a bond between two like atoms of a non-metal or metalloid to those atoms.", "Electrons between the atoms, as in an electride, count as an atom's unless the density has a maximum there.", "The values leave out spin–orbit coupling."], "values": {"mean_charges_e": {"Ta": -0.09, "Nb": 0.22, "W": -0.77}, "charges_of_unlike_sites_e": {"Nb1": 0.1, "Nb2": 0.1, "Nb3": 0.42}, "mean_basin_volumes_Å3": {"Ta": 18.7, "Nb": 16.6, "W": 20.0}}, "structure": {"cell": {"a": 3.284, "c": 16.495}, "sites": [["Ta", "2g", 0, 0, 0.101], ["Ta", "2g", 0, 0, 0.3019], ["Nb", "1c", 0.5, 0.5, 0], ["Nb", "2h", 0.5, 0.5, 0.2017], ["Nb", "2h", 0.5, 0.5, 0.4045], ["W", "1b", 0, 0, 0.5]], "relaxed_in": "r²SCAN", "starting_structure": "a calculated one from the Alexandria database"}, "ground_state": {"method": "r²SCAN", "program": "our DFT code", "energy_above_hull_meV_per_atom": 27, "magnetic_order": "none"}, "run_times": {"this_property": ["Our DFT code, r²SCAN single point with Bader charges (10 atoms, 484 k-points): 39 s on 4 vCPUs (AMD EPYC)."]}}